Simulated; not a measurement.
{"formula": "Ti4MoBi2", "space_group": "I4/mcm", "property": "electric field gradients and quadrupole couplings", "method": {"name": "r²SCAN", "program": "dft", "known_error": "In our tests on 74 crystals, none a known magnet or with a U, 83 quadrupole couplings lay typically 10% from the measured ones, but small ones can be far off, and in four salts with nearly degenerate d orbitals Fe's Mössbauer splittings were mostly 1.6 to 3 times too large."}, "notes": ["The gradients are for atoms at rest. Vzz is the tensor's principal value of largest size. A coupling is the size of eQVzz/h, for the isotope's tabulated quadrupole moment Q (Stone, IAEA, INDC(NDS)-0833, 2021, and for Bi arXiv:2503.19488). The gradients are calculated with harder PAW data than usual, which can change the gradients at elements other than Bi by about a tenth.", "Spin–orbit coupling is left out, which can move the gradients at and beside Bi. In our tests it moved some heavy elements' by next to nothing, and Bi's in Bi₂Se₃ by over half.", "The gradients are those of the magnetic state, whose order, uneven filling of the orbitals or slight distortion can give a site a gradient or an asymmetry that the structure's symmetry forbids. Where it makes a site's atoms differ, the largest is given. An NQR line leaves out the hyperfine field of that order, which would split it.", "The remaining notes are on the crystal's structure and ground state.", "r²SCAN can give a metal moments that are too large, or that the real one lacks, and can choose the wrong order."], "caution": "Some of these results are doubtful; see the notes after them.", "values": {"sites": {"Ti": {"Vzz_1e21_V_per_m2": 2.27, "asymmetry": 0.2, "isotope": "49Ti", "quadrupole_coupling_size_MHz": 13.6, "highest_NQR_line_MHz": 2.9}, "Mo": {"Vzz_1e21_V_per_m2": 7.64, "asymmetry": 0.0, "isotope": "95Mo", "quadrupole_coupling_size_MHz": 4.06, "highest_NQR_line_MHz": 1.22}, "Bi": {"Vzz_1e21_V_per_m2": -16.6, "asymmetry": 0.85, "Vzz_axis": "at right angles to c (towards a neighbouring Ti)", "isotope": "209Bi", "quadrupole_coupling_size_MHz": 169, "highest_NQR_line_MHz": 26.5}}}, "structure": {"cell": {"a": 10.692, "c": 5.117}, "sites": [["Ti", "16k", 0.0847, 0.2049, 0], ["Mo", "4a", 0, 0, 0.25], ["Bi", "8h", 0.1415, 0.6415, 0]], "relaxed_in": "r²SCAN", "starting_structure": "a guess, made by putting other elements into another crystal's structure, and relaxing or resizing it with learned potentials"}, "ground_state": {"method": "r²SCAN", "program": "dft", "energy_above_hull_meV_per_atom": 74, "magnetic_order": "antiferromagnetic"}, "notes_on_the_results": {"notes": ["By Löwdin's projections, Bi's p orbital along the axis of Vzz holds 1.29 electrons, and the two across it 1.27 each on average. These counts move charge from anions to cations, so they compare only between sites with like neighbours, and to about 0.03 electron. In our tests an imbalance of under 0.2 electron followed the gradient poorly.", "At Ti and Mo, a coarser mesh of k-points may change the gradient by up to a quarter, or by 0.04 × 10²¹ V/m² where it is small.", "Where the asymmetry is near 1, Vzz's sign and axis say little."]}, "run_times": {"this_property": ["r²SCAN single point with electric field gradients, 2 runs (28 atoms, spin-polarised, 800 eV cutoff): 92 s (90 k-points) and 3.2 min (180 k-points) on 16 vCPUs (AMD EPYC).", "r²SCAN single point (28 atoms, 160 k-points, spin-polarised): 76 s on 16 vCPUs (AMD EPYC).", "Together these used 96 vCPU-minutes."]}}